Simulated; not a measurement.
{"formula": "Ti3NbN", "space_group": "Pm-3m", "property": "plasma frequency and Fermi velocity", "method": {"name": "r²SCAN", "program": "The DFT code and BoltzTraP2 26.3.1", "known_error": "In our tests on 28 metals, its plasma frequencies missed the measured ones by 13% in the median and were mostly too high, most of all in the magnets Fe and FeSn, at 1.7 and 2.6 times the measured."}, "notes": ["BoltzTraP2 interpolated the bands from 110 irreducible k-points. The sums over the Fermi surface are at 300 K, without spin–orbit coupling. The plasma frequency is Drude's, unscreened. All electrons are taken to have one mean free path λ, which isn't calculated. Correlations that make electrons heavier are left out."], "structure": {"cell": {"a": 4.168}, "sites": [["Ti", "3c", 0, 0.5, 0.5], ["Nb", "1a", 0, 0, 0], ["N", "1b", 0.5, 0.5, 0.5]], "relaxed_in": "r²SCAN", "starting_structure": "a calculated one from the Open Quantum Materials Database"}, "values": {"plasma_frequency_eV": 4.47, "rms_fermi_velocity_1e5_m_per_s": 4.52, "resistivity_times_mean_free_path_1e-16_ohm_m2": 11.4}, "ground_state": {"method": "r²SCAN", "program": "dft", "energy_above_hull_meV_per_atom": 67, "magnetic_order": "none"}, "notes_on_the_results": {"notes": ["On their own k-mesh, these sums have 0.54 states per eV and atom at the Fermi level."]}, "run_times": {"this_property": ["r²SCAN single point with band energies, 3 runs (5 atoms, 686 k-points): from 6 s (bands at 56 k-points) to 12 s (bands at 320 k-points) on 4 vCPUs (AMD EPYC), summing to 26 s.", "BoltzTraP2, band interpolation and Boltzmann transport, 2 runs (5 atoms, 4 bands): 5 s (56 irreducible k-points) and 5 s (110 irreducible k-points) on 4 vCPUs (AMD EPYC).", "Together these used 2.4 vCPU-minutes."]}}